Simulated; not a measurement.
{"formula": "Li9Ge4", "space_group": "Cmcm", "property": "orbital make-up of the electronic states", "method": {"name": "r²SCAN, with Löwdin's projections of the states", "program": "our DFT code", "known_error": "In our tests on 61 crystals, our DFT code and VASP agreed within 0.05 eV on a centre and 1 point on a share nine times in ten, but another choice of orbitals often changes a share by 10 to 60% of itself, and typically moves a centre by 0.1 eV, or by 0.3 for an early metal's d and 0.7 for a metal's p."}, "notes": ["Our DFT code projects the states on free atoms' orbitals, made orthogonal by Löwdin's method, and our own script averages over energy, so counts and shares are approximate.", "A shell's centre is the mean energy of the middle 80% of its filled states, over all its element's atoms, and its marks are the means around their 10% and 90% points. Its count includes its share of the bonds, so a formally empty shell has one too.", "Energies are from the Fermi level, and states are counted down to −17 eV. A shell may have gaps between its marks, so its centre is a mean and needn't be a level. Weight in a distant band can pull a mark far out, and the centre too.", "Densities of states are of both spins, and are converged to about 5%, except beside narrow peaks and in dips. Those at the Fermi level are averaged over about 0.1 eV, so beside a steep edge they take in its tail.", "The rest of the states lies in shells that aren't named, such as most elements' outer s, or in no orbital, as between the atoms. Most metals' empty p shells aren't projected on, so their neighbours' counts and shares take in part of that weight.", "The remaining notes are on the crystal's structure and ground state.", "The crystal's structure is within 0.1 Å of space group P6_3/mmc."], "structure": {"cell": {"a": 4.442, "b": 7.686, "c": 23.584}, "sites": [["Li", "4c", 0, 0.1678, 0.25], ["Li", "8f", 0, 0.1674, 0.1312], ["Li", "8f", 0, 0.1671, 0.0164], ["Li", "8f", 0, 0.1662, 0.5937], ["Li", "8f", 0, 0.501, 0.1751], ["Ge", "8f", 0, 0.1655, 0.6997], ["Ge", "8f", 0, 0.5003, 0.0538]], "relaxed_in": "r²SCAN", "starting_structure": "a calculated one from the Materials Project"}, "values": {"filled_shells": {"Ge 4s": {"electrons_per_atom": 1.5, "centre_eV": -8.34, "lower_mark_eV": -10.0, "upper_mark_eV": -5.2}, "Ge 4p": {"electrons_per_atom": 3.7, "centre_eV": -2.21, "lower_mark_eV": -4.5, "upper_mark_eV": -0.7}}, "states_at_the_fermi_level_per_eV_per_atom": 0.19, "mean_states_per_eV_per_atom_in_ranges_from_the_fermi_level": {"−1.5 to 0 eV": 0.26, "−0.3 to 0 eV": 0.18, "0 to 0.3 eV": 0.21, "0 to 1.5 eV": 0.15}, "shares_at_the_fermi_level_percent": {"Ge 4p": 80, "Ge 4s": 3, "the rest": 17}, "states_at_the_fermi_level_per_eV_per_atom_of_its_element": {"Ge 4s": 0.02, "Ge 4p": 0.5}}, "ground_state": {"method": "r²SCAN", "program": "our DFT code", "energy_above_hull_meV_per_atom": 11, "magnetic_order": "none"}, "notes_on_the_results": {"notes": ["Within 1.5 eV of the Fermi level the density of states, per eV and atom and averaged over about 0.1 eV, is highest (0.45) at −1.45 eV. Within 1.5 eV of the Fermi level it is lowest (0.096) at +1.40 eV.", "The remaining notes are on the crystal's structure and ground state.", "The crystal lies 11 meV per atom above another structure of this formula, one built by analogy with a form of Li₉Si₄, in space group C2/m."]}, "run_times": {"this_property": ["Our DFT code, r²SCAN single point with density of states (26 atoms, 243 k-points, 867-point k-mesh for the density of states): 64 s on 16 vCPUs (AMD EPYC)."]}}